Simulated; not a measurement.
{"material": "amorphous SiO₂/largely crystalline HfO₂ with an oxide layer of 50% La and 50% W, at 10.9×10¹⁴ cations/cm²", "family": "thinner and thicker dipole layers between amorphous silica and largely crystalline hafnia", "design": {"dopant": "W", "codopant": "La", "share": 50, "cations": 12}, "added_cations_1e14_per_cm2": {"La": 5.44, "W": 5.44}, "method": "Learned potentials made this structure. NEP89 quenched the two films, and PET-MAD relaxed them, and then, with every mass set to 25 u, melted the middle of the stack at 5000 K, held it at 3200 K for 4.5 ps, cooled it to 1400 K in 9 ps and then to 100 K, and relaxed it. r²SCAN at 500 eV (PAW, Γ point, dipole correction) then relaxed it for up to 12 steps, towards 0.12 eV/Å. Atoms tagged 0 stayed where the potentials put them, and those tagged 2 moved as one body. The undoped stacks' and crystalline oxides' values were calculated beforehand in the DFT code, with the same PAW files. A threshold shift is the vacuum step of a blank, which is the same stack with a layer of HfO₂, less this stack's. The blank's layer has as many cations as this one. What HSE06 adds to the blank is taken from a blank with eight. No cell was tested for whether bonds still join the silica to the hafnia.", "check_against_measurements": "At this dose the method failed its check. With La, Al and Y, mean shifts from the blank were 0.37 V off, where predicting no shift gives 0.29, though the three came out in the measured order. From the stack with no layer, which wasn't the check's zero, they were 0.20 V off. The measured values were interpolated or scaled from other doses, and the other elements and quantities are unchecked at this one. Measured with La alone, in other stacks: −55 mV for each 10¹⁴/cm² (Suarez-Segovia et al., IEEE Electron Device Letters), and −0.35 V from a cap of unknown dose (Sato et al., VLSI Symposium 2008). No measured shift was compared for W.", "limits": "There is no silicon channel, gate metal or fixed charge, and the layer was put at the interface by hand. The potentials have no explicit long-range electrostatics. PET-MAD's energies favour large dipoles more than r²SCAN's do, so it probably exaggerates differences between layers. The slab's free faces can set its gap. The melt's height is fixed by an assumed volume for each oxide, which the added thickness mostly repeats.", "note": "This is one small glass. Its step scatters from glass to glass by 0.6 to 1.2 V, depending on the layer, so only the mean of many is a prediction. A state's shares are as the DFT code divides it among the atoms, and another division would give other shares.", "zero_of_the_shifts": "The blank only adds HfO₂ to HfO₂, which should shift nothing, yet its vacuum step lies 0.41 ± 0.05 V from that of the stack with no layer, for an unknown cause. So the zero of these shifts is unsure by about that much, and those from the blank were mostly more negative than the measured ones.", "threshold_shift_of_all_cells_V": {"mean": -0.725, "standard_error": 0.071, "cells": 125, "mean_from_the_stack_with_no_layer": -0.318}, "r2SCAN": {"vacuum_step_hafnia_less_silica_eV": -1.24, "slab_gap_eV": 2.521, "highest_filled_state_shares": {"O": 0.95, "Si": 0.05, "Hf": 0.0, "W": 0.0, "La": 0.0}, "lowest_empty_state_shares": {"O": 0.38, "Si": 0.0, "Hf": 0.05, "W": 0.55, "La": 0.01}, "threshold_shift_V": -0.099, "largest_force_left_eV_per_angstrom": 0.115, "dopants": {"La": {"effective_coordination_number": 5.64, "oxygen_bond_angstrom": 2.448, "share_of_its_oxygens_on_Si": 0.17, "share_of_its_oxygens_on_Hf": 0.45}, "W": {"effective_coordination_number": 4.57, "oxygen_bond_angstrom": 1.836, "share_of_its_oxygens_on_Si": 0.14, "share_of_its_oxygens_on_Hf": 0.43}}, "Si_O_Si_bridges": 45, "oxygens_on_one_Si": 7, "O_O_bonds": 0}, "structure_from_the_learned_potentials": {"cell_angstrom": [10.5, 10.5, 32.0], "elements": "O O O O O O O O O O Si O O Si O Si O Si Si Si O O Si O Si Si O O O O O O O O O Si Si Si Si O O O O Si Si Si Si O O O O O O Si O Si Si Si O Si Si O O O Si O O O O O O O Hf O O Hf O O O Hf Hf O Hf O Hf Hf Hf Hf O Hf O O Hf O O O Hf Hf Hf O O O O O O O O O O O O Hf Hf O Hf Hf O O O Hf O O Hf O O O O O Hf O O O O O O Hf O O Hf O O O O Hf O O O O O O O O O W La O La O La La La O W O W O O La O O O W O O W O O O W O O O O", "tags": "000000101001100110010111001110000001011111110011010100101011101010111111111211222211112211212122112222211112221211221211111121212122122122112222111111111111111111111111111111111111111", "positions_angstrom": [[5.554, 1.892, 6.287], [6.562, 4.452, 5.779], [10.26, 9.547, 7.725], [0.335, 1.472, 8.843], [4.855, 10.169, 7.652], [3.696, 0.195, 5.311], [7.861, 3.93, 10.029], [0.95, 10.071, 5.398], [1.436, 5.889, 12.333], [6.982, 8.707, 7.753], [5.445, 3.518, 6.581], [1.166, 7.278, 14.634], [5.473, 1.313, 14.03], [2.313, 3.588, 6.215], [0.058, 5.784, 7.99], [4.366, 6.527, 9.847], [9.805, 7.386, 12.712], [0.138, 5.9, 6.376], [1.889, 1.726, 8.447], [4.756, 8.004, 12.628], [4.656, 7.613, 8.557], [3.736, 5.296, 10.946], [1.993, 7.294, 13.303], [0.128, 6.878, 10.243], [2.177, 0.62, 5.771], [10.296, 10.442, 9.053], [8.324, 10.301, 18.821], [8.128, 2.286, 14.531], [9.045, 2.393, 11.956], [8.821, 9.131, 5.694], [3.919, 3.954, 6.123], [5.776, 3.847, 8.171], [0.394, 7.495, 6.026], [2.238, 0.575, 7.379], [6.264, 9.827, 5.511], [5.433, 0.625, 12.565], [7.304, 8.705, 6.139], [2.869, 1.786, 11.385], [1.11, 5.999, 9.222], [8.272, 10.197, 13.877], [8.768, 10.476, 9.773], [5.867, 5.724, 9.776], [4.596, 7.636, 11.094], [2.325, 4.699, 11.3], [7.601, 5.665, 6.221], [6.919, 4.729, 8.975], [7.486, 10.0, 10.69], [4.706, 9.655, 12.809], [7.612, 5.646, 7.844], [9.404, 4.98, 11.871], [9.173, 5.46, 5.775], [7.931, 8.784, 11.684], [2.057, 3.175, 7.762], [10.387, 9.056, 6.182], [0.793, 9.762, 10.146], [5.102, 0.3, 6.167], [8.858, 8.777, 13.041], [5.566, 8.991, 8.517], [2.619, 6.528, 9.12], [1.046, 9.836, 11.731], [8.248, 3.837, 11.619], [7.103, 7.134, 5.684], [6.057, 7.604, 13.513], [1.957, 2.213, 5.349], [10.313, 6.277, 11.685], [1.336, 4.87, 5.865], [6.129, 9.612, 9.913], [4.414, 1.529, 11.699], [2.418, 3.241, 11.972], [1.221, 4.602, 10.12], [2.765, 1.7, 9.786], [6.877, 0.629, 11.763], [4.913, 8.101, 21.058], [8.46, 1.719, 22.968], [8.396, 6.932, 23.074], [1.414, 7.211, 25.157], [2.744, 8.832, 16.465], [8.492, 9.725, 22.372], [8.413, 5.846, 26.632], [10.164, 4.546, 26.261], [4.916, 1.962, 25.16], [4.916, 5.843, 26.629], [10.096, 5.948, 22.568], [8.691, 4.536, 22.284], [1.52, 8.316, 21.19], [3.514, 3.173, 18.214], [6.662, 9.795, 26.259], [6.666, 4.55, 26.26], [7.736, 4.701, 15.954], [6.677, 0.125, 22.55], [6.662, 8.322, 24.867], [8.235, 2.596, 19.199], [1.413, 1.96, 25.161], [6.596, 4.093, 21.114], [1.412, 8.651, 26.682], [8.412, 0.593, 26.636], [3.285, 0.108, 22.629], [8.234, 2.882, 21.254], [10.162, 9.797, 26.26], [3.165, 3.072, 24.875], [10.164, 3.072, 24.873], [8.411, 8.652, 26.679], [4.917, 3.402, 26.686], [3.168, 4.068, 21.131], [4.84, 2.519, 19.524], [4.877, 6.928, 22.933], [4.908, 4.462, 22.873], [4.91, 0.593, 26.631], [10.164, 8.322, 24.87], [3.164, 8.324, 24.869], [1.467, 6.918, 23.011], [8.413, 7.21, 25.154], [3.23, 5.653, 22.547], [1.669, 8.344, 19.076], [4.913, 7.211, 25.155], [3.165, 4.546, 26.262], [1.027, 4.369, 22.157], [1.414, 5.842, 26.63], [5.136, 7.65, 19.0], [6.712, 5.632, 22.51], [1.417, 9.671, 22.791], [7.488, 5.14, 18.526], [10.199, 0.361, 22.459], [4.613, 4.749, 17.814], [8.415, 3.403, 26.686], [6.641, 1.569, 21.134], [10.161, 5.794, 24.674], [10.282, 2.096, 21.036], [8.414, 1.96, 25.161], [4.925, 1.596, 23.049], [1.413, 3.4, 26.689], [3.156, 0.544, 24.675], [0.266, 4.063, 14.731], [3.164, 5.795, 24.675], [10.159, 0.544, 24.676], [4.948, 2.941, 21.501], [4.913, 8.651, 26.683], [6.661, 0.545, 24.675], [5.859, 6.277, 17.873], [4.988, 9.523, 22.823], [1.411, 0.592, 26.634], [6.665, 5.795, 24.672], [6.666, 3.073, 24.872], [3.162, 9.798, 26.26], [4.11, 1.648, 17.127], [1.803, 8.529, 12.267], [1.672, 2.768, 19.442], [2.083, 3.948, 16.841], [10.121, 9.934, 12.536], [0.069, 9.906, 20.648], [1.198, 1.377, 16.648], [3.267, 9.442, 20.956], [6.32, 9.594, 20.676], [6.57, 7.933, 15.354], [9.782, 6.066, 15.322], [3.584, 7.224, 13.483], [6.082, 3.516, 14.625], [7.046, 4.005, 12.662], [3.624, 0.298, 15.443], [8.427, 8.468, 20.312], [6.283, 0.751, 18.818], [1.345, 1.805, 22.959], [8.014, 3.679, 17.525], [0.156, 1.466, 14.268], [1.635, 2.845, 21.301], [7.479, 7.479, 16.891], [1.931, 0.65, 12.084], [10.236, 0.992, 18.629], [0.007, 9.43, 17.157], [3.09, 1.636, 21.285], [2.756, 2.464, 14.649], [9.104, 1.308, 13.497], [10.331, 7.096, 20.951], [8.329, 7.924, 14.462], [1.291, 8.252, 17.358], [5.813, 9.455, 15.775], [5.382, 6.63, 15.859], [6.801, 2.477, 16.965], [1.33, 2.882, 15.621], [0.533, 6.632, 17.167], [6.645, 6.911, 21.028], [3.127, 6.904, 21.012], [9.72, 3.269, 17.178]]}, "structure_after_r2SCAN": {"cell_angstrom": [10.5, 10.5, 32.0], "elements": "O O O O O O O O O O Si O O Si O Si O Si Si Si O O Si O Si Si O O O O O O O O O Si Si Si Si O O O O Si Si Si Si O O O O O O Si O Si Si Si O Si Si O O O Si O O O O O O O Hf O O Hf O O O Hf Hf O Hf O Hf Hf Hf Hf O Hf O O Hf O O O Hf Hf Hf O O O O O O O O O O O O Hf Hf O Hf Hf O O O Hf O O Hf O O O O O Hf O O O O O O Hf O O Hf O O O O Hf O O O O O O O O O W La O La O La La La O W O W O O La O O O W O O W O O O W O O O O", "tags": "000000101001100110010111001110000001011111110011010100101011101010111111111211222211112211212122112222211112221211221211111121212122122122112222111111111111111111111111111111111111111", "positions_angstrom": [[5.554, 1.892, 6.287], [6.562, 4.452, 5.779], [10.26, 9.547, 7.725], [0.335, 1.472, 8.843], [4.855, 10.169, 7.652], [3.696, 0.195, 5.311], [7.87, 3.977, 10.057], [0.95, 10.071, 5.398], [1.508, 5.905, 12.319], [6.982, 8.707, 7.753], [5.445, 3.518, 6.581], [1.311, 7.347, 14.641], [5.644, 1.224, 13.976], [2.313, 3.588, 6.215], [0.058, 5.784, 7.99], [4.379, 6.515, 9.828], [10.029, 7.465, 12.65], [0.138, 5.9, 6.376], [1.889, 1.726, 8.447], [4.811, 8.036, 12.569], [4.656, 7.613, 8.557], [3.764, 5.292, 10.931], [2.087, 7.308, 13.262], [0.196, 6.898, 10.202], [2.177, 0.62, 5.771], [10.296, 10.442, 9.053], [8.869, 10.022, 18.531], [8.287, 2.244, 14.457], [9.127, 2.438, 11.896], [8.821, 9.131, 5.694], [3.919, 3.954, 6.123], [5.776, 3.847, 8.171], [0.394, 7.495, 6.026], [2.238, 0.575, 7.379], [6.264, 9.827, 5.511], [5.53, 0.632, 12.494], [7.304, 8.705, 6.139], [2.973, 1.796, 11.342], [1.14, 5.98, 9.194], [8.454, 10.188, 13.826], [8.789, 10.485, 9.735], [5.875, 5.727, 9.761], [4.61, 7.637, 11.056], [2.361, 4.688, 11.286], [7.601, 5.665, 6.221], [6.919, 4.729, 8.975], [7.539, 9.965, 10.651], [4.726, 9.688, 12.72], [7.612, 5.646, 7.844], [9.434, 5.051, 11.904], [9.173, 5.46, 5.775], [8.065, 8.758, 11.608], [2.057, 3.175, 7.762], [10.387, 9.056, 6.182], [0.864, 9.755, 10.08], [5.102, 0.3, 6.167], [9.005, 8.809, 12.955], [5.566, 8.991, 8.517], [2.656, 6.468, 9.072], [1.176, 9.837, 11.651], [8.283, 3.873, 11.645], [7.103, 7.134, 5.684], [6.153, 7.727, 13.423], [1.957, 2.213, 5.349], [10.401, 6.294, 11.642], [1.336, 4.87, 5.865], [6.158, 9.587, 9.912], [4.53, 1.573, 11.641], [2.462, 3.226, 11.928], [1.224, 4.607, 10.133], [2.82, 1.702, 9.747], [6.972, 0.601, 11.717], [5.604, 7.553, 20.74], [9.154, 1.135, 22.647], [9.12, 6.379, 22.746], [2.137, 6.628, 24.809], [3.192, 8.484, 16.15], [9.174, 9.182, 21.963], [9.137, 5.262, 26.285], [10.887, 3.962, 25.914], [5.64, 1.378, 24.812], [5.64, 5.259, 26.281], [10.812, 5.421, 22.223], [9.425, 3.992, 21.984], [2.208, 7.76, 20.757], [4.13, 2.823, 17.985], [7.385, 9.211, 25.911], [7.39, 3.966, 25.912], [8.009, 4.49, 15.947], [7.361, -0.396, 22.17], [7.386, 7.739, 24.519], [9.243, 2.423, 18.965], [2.136, 1.377, 24.814], [7.324, 3.569, 20.822], [2.136, 8.068, 26.334], [9.135, 0.009, 26.289], [3.965, -0.446, 22.268], [8.959, 2.355, 20.982], [10.885, 9.213, 25.912], [3.888, 2.488, 24.528], [10.887, 2.489, 24.526], [9.134, 8.068, 26.331], [5.641, 2.819, 26.339], [3.868, 3.53, 20.732], [5.517, 2.054, 19.164], [5.572, 6.37, 22.588], [5.59, 3.918, 22.521], [5.634, 0.009, 26.284], [10.887, 7.738, 24.522], [3.887, 7.74, 24.522], [2.18, 6.362, 22.659], [9.137, 6.627, 24.807], [3.913, 5.097, 22.191], [2.265, 7.684, 18.629], [5.636, 6.627, 24.808], [3.888, 3.962, 25.914], [1.768, 3.819, 21.86], [2.138, 5.258, 26.282], [5.784, 7.073, 18.713], [7.431, 5.119, 22.174], [2.103, 9.092, 22.397], [8.134, 4.794, 18.415], [10.894, -0.228, 22.106], [5.328, 4.221, 17.241], [9.138, 2.82, 26.339], [7.356, 1.064, 20.748], [10.884, 5.21, 24.327], [11.002, 1.512, 20.778], [9.137, 1.376, 24.814], [5.652, 1.038, 22.69], [2.136, 2.816, 26.342], [3.88, -0.039, 24.328], [0.833, 4.124, 14.556], [3.887, 5.212, 24.328], [10.883, -0.04, 24.329], [5.673, 2.411, 21.158], [5.637, 8.067, 26.335], [7.384, -0.039, 24.328], [6.558, 5.8, 17.526], [5.676, 8.978, 22.473], [2.134, 0.008, 26.286], [7.389, 5.211, 24.324], [7.39, 2.49, 24.525], [3.886, 9.214, 25.912], [4.614, 1.392, 16.797], [1.93, 8.537, 12.216], [2.302, 2.223, 19.14], [2.551, 3.685, 16.781], [10.255, 9.975, 12.442], [0.754, 9.364, 20.246], [1.684, 1.104, 16.313], [3.954, 8.913, 20.572], [6.955, 9.088, 20.3], [6.797, 7.804, 15.222], [9.896, 5.868, 15.089], [3.676, 7.24, 13.453], [6.173, 3.369, 14.792], [7.139, 4.003, 12.744], [3.746, 0.092, 15.22], [9.114, 8.006, 19.87], [6.719, 0.114, 18.397], [2.103, 1.21, 22.63], [8.647, 3.326, 17.39], [0.346, 1.546, 14.137], [2.338, 2.285, 20.991], [7.893, 7.236, 16.64], [2.081, 0.622, 12.027], [10.88, 0.568, 18.32], [0.522, 9.011, 16.997], [3.817, 1.1, 20.93], [3.095, 2.405, 14.464], [9.281, 1.321, 13.404], [10.997, 6.577, 20.608], [8.479, 7.857, 14.286], [1.734, 7.746, 16.936], [6.07, 9.259, 15.903], [5.788, 6.341, 15.607], [7.448, 2.085, 16.974], [1.695, 2.81, 15.48], [0.754, 6.198, 16.87], [7.381, 6.452, 20.742], [3.82, 6.357, 20.657], [10.253, 3.004, 16.65]]}, "run_times": ["melt and quench of 2 cells with the learned potential PET-MAD, 64 runs (183 atoms): 2,870 to 6,989 s each on 4 vCPUs (AMD EPYC, Intel Xeon).", "r²SCAN relaxation, 127 runs (183 atoms): 169 to 1,057 s each on 16 vCPUs (AMD EPYC, Intel Xeon).", "HSE06 single point, 3 runs (183 atoms): 567 to 1,254 s each on 16 vCPUs (AMD EPYC, Intel Xeon)."]}